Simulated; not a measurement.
{"formula": "C9H15N3O", "space_group": "P-1", "property": "band gap", "method": {"name": "HSE06, without phonons or spin–orbit coupling, but for the values that name the coupling", "program": "dft", "known_error": "In our tests on crystals of molecules or rare-gas atoms, HSE06's gap was 2 to 4.6 eV narrower than our G₀W₀'s and 3.8 narrower than one measured band gap, though 0.3 above one edge of absorption."}, "notes": ["HSE06's band edges were sought on its k-mesh, at points where the ground state's bands lie at or near their edges, and where its own levels pointed to a narrower gap. So a place that symmetry doesn't fix is usually taken from those bands, and is only rough.", "Coordinates of k are in the reciprocal axes of the conventional cell."], "structure": {"cell": {"a": 7.549, "b": 7.843, "c": 7.918, "alpha": 95.44, "beta": 99.05, "gamma": 103.02}, "sites": [["C", "2i", 0.008, 0.2557, 0.1144], ["C", "2i", 0.0993, 0.7217, 0.4287], ["C", "2i", 0.1068, 0.4984, 0.7992], ["C", "2i", 0.2162, 0.2482, 0.6775], ["C", "2i", 0.2231, 0.8687, 0.3578], ["C", "2i", 0.2909, 0.5664, 0.9186], ["C", "2i", 0.3199, 0.8724, 0.858], ["C", "2i", 0.3542, 0.3266, 0.568], ["C", "2i", 0.3918, 0.7315, 0.8608], ["H", "2i", 0.0682, 0.771, 0.5516], ["H", "2i", 0.1359, 1.0004, 0.9493], ["H", "2i", 0.1411, 0.114, 0.6204], ["H", "2i", 0.1663, 0.6146, 0.4506], ["H", "2i", 0.1521, 0.9702, 0.3207], ["H", "2i", 0.2685, 0.8166, 0.2437], ["H", "2i", 0.2604, 0.5921, 0.0481], ["H", "2i", 0.2838, 0.2381, 0.8069], ["H", "2i", 0.2837, 0.3359, 0.4388], ["H", "2i", 0.345, 0.9321, 0.4559], ["H", "2i", 0.3714, 0.4684, 0.9243], ["H", "2i", 0.3982, 0.9969, 0.8296], ["H", "2i", 0.4326, 0.4588, 0.6273], ["H", "2i", 0.4525, 0.2455, 0.5551], ["H", "2i", 0.5258, 0.7384, 0.825], ["O", "2i", 0.1423, 0.2151, 0.061], ["N", "2i", 0.0263, 0.4195, 0.1985], ["N", "2i", 0.0772, 0.3497, 0.6893], ["N", "2i", 0.1493, 0.879, 0.898]], "relaxed_in": "r²SCAN+rVV10", "starting_structure": "a measured one from the Crystallography Open Database"}, "values": {"band_gap_eV": 4.76, "gap_type": "indirect", "valence_top_at": "near k = (0.33, 0.22, −0.5)", "conduction_bottom_at": "zone-boundary point k = (0, 0, 0.5)", "least_direct_gap_eV": 4.85, "least_direct_gap_at": "near k = (0.09, 0.12, −0.42)", "band_gap_with_spin_orbit_eV": 4.76}, "ground_state": {"method": "r²SCAN+rVV10", "program": "dft", "energy_above_hull_meV_per_atom": 143, "band_gap_eV": 3.85, "magnetic_order": "none"}, "notes_on_the_results": {"notes": ["Spin–orbit coupling doesn't change the gap in r²SCAN on this structure, and so is taken not to change HSE06's.", "The remaining notes are on the crystal's structure and ground state.", "Its volume ends 8% smaller than in the measured structure from which it began. The calculation leaves out thermal and zero-point expansion."]}, "run_times": {"this_property": ["HSE06 single point with band energies (56 atoms, 18 k-points, bands at 8 k-points): 30 s on 16 vCPUs (AMD EPYC).", "r²SCAN single point, 2 runs (56 atoms): 6 s (3×3×3 k-mesh) and 19 s (96 k-points) on 16 vCPUs (AMD EPYC).", "r²SCAN single point with band energies, 3 runs (56 atoms, 3×3×3 k-mesh): from 8 s (bands at 15 k-points) to 20 s (bands at 104 k-points) on 16 vCPUs (AMD EPYC), summing to 41 s.", "r²SCAN+SOC single point with band energies (56 atoms, 3×3×3 k-mesh, with a search for the band edges over many further k-points): 20 s on 16 vCPUs (AMD EPYC).", "Together these used 31 vCPU-minutes.", "Of these, the runs added for a study of the band edges with spin–orbit coupling (methods run: r²SCAN, r²SCAN+SOC) used 23 vCPU-minutes.", "A calculation may also rest on runs that weren't added for it."]}}